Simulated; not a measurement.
{"material": "V(110) on SrO-ended SrTiO₃(001) (cubic perovskite structure)", "family": "metal films on oxides and halides", "design": {"metal": "V(110)", "substrate": "SrTiO3(001):SrO"}, "interface": "V(110) on SrO-ended SrTiO₃(001) (cubic perovskite structure)", "metal_structure": "bcc", "model": "A clean film on a clean face, at 0 K. It is strained to a common cell with at least six of its atoms to a layer, and never to a smaller one or a multiple of that, even where the two lattices match, so it usually meets the face at many different sites. The work of adhesion is the work to part them, or twice the metal's surface energy if that is less. The contact angle follows from it by the Young–Dupré equation.", "method": "r²SCAN+rVV10 with PAW at 450 eV, in the DFT code. The learned potential PET-MAD searched for the face's reconstruction and the film's placing, and DFT relaxed the lowest that it found, with the ceramic's lower half held and the film's outer layers rigid. There is no dipole correction. Each material's crystal and surface energy, and an insulator's band edges, were calculated once beforehand, and aren't among this design's timed runs.", "check_against_measurements": {"summary": "The work of adhesion was compared with published wetting, mostly read at second hand (Harding 1970, Ogino 1973, Li 1992, Gladkikh 2015, and others). Nearly all is of liquid drops, whose works were divided by 0.78, the median ratio of the liquids' measured tensions to the calculated surface energies. On 46 pairs, changes were 0.73 J/m² off, against 0.84 for predicting none, but changes of substrate alone were no better than predicting none, and Fe, Co and Ni on silica came out about 1 J/m² too low. So the least change is supported only for a change of metal. A single contact angle, fitted to all pairs, does better, at 0.60. Pairs that reacted in the laboratory were left out, though some are allowed here, such as Ti on MgO. The angle was not scored, and the height and the barrier are unchecked. Three pairs that were found later, on Y₂O₃ and BaTiO₃, were missed by 0.4 to 0.6 J/m², and leave those figures nearly as they are. Only 16 of the listed crystals were compared, so the rest are unchecked, as are films of Sb, Bi and compounds.", "properties": {"work of adhesion": {"bar": "missed, with an error in a change of 0.73 J/m² where at most 0.45 was allowed, and 73% of signs right where 80% were needed", "least_change_taken_as_resolved": "0.8 J/m²"}}, "failed": {"a work of adhesion's change between two substrates": "an error in a change of 0.68 J/m², against a bar of 0.45 and 0.60 for predicting no change"}}, "warnings": ["A barrier below about 1 eV may be no barrier at all, since r²SCAN's Fermi level stops near its own conduction edge, which lies up to 0.8 eV below HSE06's.", "There is no Hubbard U, and no spin unless the metal is a magnet, so electrons that pass to the oxide's cations are poorly described."], "work_of_adhesion_J_per_m2": 1.53, "work_to_part_J_per_m2": 1.53, "work_to_part_before_sides_relax_J_per_m2": 3.3, "work_to_part_by_PET_MAD_J_per_m2": 1.22, "given_back_as_sides_relax_J_per_m2": {"film": 0.9, "ceramic": 0.86}, "contact_angle_degrees": 118, "metal_surface_energy_J_per_m2": 2.92, "ceramic_surface_energy_mean_of_both_faces_J_per_m2": 1.43, "first_layer_above_highest_ceramic_atom_angstrom": 2.23, "first_layer_to_nearest_ceramic_atom": {"V–Sr": {"least_angstrom": 3.0, "mean_angstrom": 3.21, "film_atoms": 12, "film_atoms_near_the_least": 10, "near_means_within_angstrom": 0.35}, "V–O": {"least_angstrom": 1.85, "mean_angstrom": 2.73, "film_atoms": 12, "film_atoms_near_the_least": 5, "near_means_within_angstrom": 0.35}, "V–Ti": {"least_angstrom": 4.02, "mean_angstrom": 4.71, "film_atoms": 12, "film_atoms_near_the_least": 5, "near_means_within_angstrom": 0.35}}, "in_the_top_angstrom_of_a_cell_of_the_bare_face": "1 O and 1 Sr", "area_angstrom2": 75.9, "film_principal_strains": [0.0353, -0.0239], "angle_as_laid_between_film_shortest_in_plane_bond_and_face_shortest_repeat_degrees": 7.1, "k_mesh": [3, 3, 1], "electron_barrier_with_HSE06_edges_eV": 0.04, "ceramic_HSE06_gap_on_its_mesh_eV": 3.36, "barrier_range_over_the_middle_atoms_eV": 0.79, "barrier_definition": "The bulk's HSE06 conduction edge, lined up on the electrostatic potential at the slab's middle atoms, less the slab's r²SCAN+rVV10 Fermi level. The range is the span of those atoms' line-ups. That span is between single sites of a thin, relaxed slab, and isn't the mean's error. In 173 test designs the innermost atoms alone moved the mean by at most about 0.25 eV.", "bulk_HSE06_and_r2SCAN_edges_seconds_on_16_CPUs": 19, "structure_relaxed_by_PET_MAD": {"cell_angstrom": [[3.897, 7.794, 0.0], [-7.794, 3.897, 0.0], [0.0, 0.0, 29.622]], "elements": ["Sr", "Sr", "Sr", "Sr", "Sr", "O", "O", "O", "O", "O", "Ti", "Ti", "Ti", "Ti", "Ti", "O", "O", "O", "O", "O", "O", "O", "O", "O", "O", "Sr", "Sr", "Sr", "Sr", "Sr", "O", "O", "O", "O", "O", "Ti", "Ti", "Ti", "Ti", "Ti", "O", "O", "O", "O", "O", "O", "O", "O", "O", "O", "Sr", "Sr", "Sr", "Sr", "Sr", "O", "O", "O", "O", "O", "Ti", "Ti", "Ti", "Ti", "Ti", "O", "O", "O", "O", "O", "O", "O", "O", "O", "O", "V", "V", "V", "V", "V", "V", "V", "V", "V", "V", "V", "V", "V", "V", "V", "V", "V", "V", "V", "V", "V", "V", "V", "V", "V", "V", "V", "V", "V", "V", "V", "V", "V", "V", "V", "V", "V", "V", "V", "V", "V", "V", "V", "V", "V", "V", "V", "V"], "positions_angstrom": [[-3.922, 3.894, 15.117], [-3.973, 7.79, 15.04], [-3.822, 11.668, 14.944], [-0.068, 3.92, 15.01], [0.058, 7.776, 15.059], [-1.754, 1.734, 15.459], [-1.953, 6.017, 15.453], [-2.029, 9.546, 15.434], [-6.07, 5.983, 15.482], [2.132, 5.983, 15.493], [-1.945, 1.934, 13.287], [-1.967, 5.866, 13.316], [-1.936, 9.705, 13.3], [-5.863, 5.863, 13.28], [1.96, 5.857, 13.263], [0.013, 9.734, 13.447], [-3.916, 5.851, 13.427], [-3.886, 9.73, 13.285], [-0.002, 1.962, 13.265], [0.006, 5.85, 13.39], [-1.985, 3.893, 13.456], [-1.945, 7.786, 13.278], [-5.804, 3.9, 13.409], [-5.862, 7.811, 13.357], [1.962, 7.79, 13.278], [-3.9, 3.896, 11.276], [-3.891, 7.798, 11.26], [0.003, -0.004, 11.251], [-0.008, 3.902, 11.258], [-0.004, 7.792, 11.262], [-1.986, 1.982, 11.393], [-1.96, 5.806, 11.406], [-1.907, 9.764, 11.39], [-5.817, 5.842, 11.393], [1.932, 5.832, 11.376], [-1.949, 1.949, 9.406], [-1.949, 5.846, 9.406], [-1.949, 9.743, 9.406], [-5.846, 5.846, 9.406], [1.948, 5.846, 9.406], [-3.897, 1.949, 9.406], [-3.897, 5.846, 9.406], [-3.897, 9.743, 9.406], [0.0, 1.949, 9.406], [0.0, 5.846, 9.406], [-1.949, 3.897, 9.406], [-1.949, 7.794, 9.406], [-5.846, 3.897, 9.406], [1.948, 3.897, 9.406], [1.948, 7.794, 9.406], [-3.884, 3.912, 7.338], [-3.884, 7.809, 7.338], [-7.781, 3.912, 7.338], [0.014, 3.912, 7.338], [0.014, 7.809, 7.338], [-1.96, 1.939, 7.431], [-1.96, 5.836, 7.431], [-1.96, 9.734, 7.431], [-5.857, 5.836, 7.431], [1.937, 5.836, 7.431], [-1.901, 1.997, 5.595], [-1.901, 5.894, 5.595], [-1.901, 9.791, 5.595], [-5.798, 5.894, 5.595], [1.996, 5.894, 5.595], [-0.046, 9.705, 5.501], [-3.943, 5.808, 5.501], [-3.943, 9.705, 5.501], [-0.046, 1.911, 5.501], [-0.046, 5.808, 5.501], [-1.991, 3.857, 5.5], [-1.991, 7.754, 5.5], [-5.888, 3.857, 5.5], [1.906, 3.857, 5.5], [1.906, 7.754, 5.5], [-1.554, 1.402, 17.277], [0.6, 4.988, 17.947], [-1.654, 3.748, 18.041], [-3.905, 2.47, 18.043], [0.184, 7.675, 18.062], [-1.956, 6.215, 17.299], [-4.222, 5.162, 18.068], [-6.722, 3.753, 18.016], [-2.093, 9.244, 17.28], [-4.343, 7.84, 18.065], [1.351, 2.282, 17.298], [2.46, 6.31, 17.31], [-0.12, 0.603, 19.772], [1.935, 4.468, 19.849], [-0.305, 3.135, 19.859], [-2.647, 1.82, 19.907], [1.567, 7.018, 19.854], [-0.676, 5.746, 19.886], [-2.938, 4.444, 19.94], [-5.268, 3.177, 19.912], [-1.064, 8.384, 19.884], [-3.242, 7.037, 19.889], [-5.568, 5.769, 19.876], [-3.64, 9.705, 19.803], [-1.344, 1.212, 22.018], [0.605, 5.11, 22.018], [-1.668, 3.81, 22.018], [-3.942, 2.511, 22.018], [0.28, 7.708, 22.018], [-1.993, 6.408, 22.018], [-4.266, 5.11, 22.018], [-6.54, 3.81, 22.018], [-2.318, 9.006, 22.018], [-4.591, 7.708, 22.018], [0.93, 2.511, 22.018], [2.878, 6.408, 22.018], [-0.045, 0.563, 24.122], [1.904, 4.46, 24.122], [-0.369, 3.161, 24.122], [-2.643, 1.862, 24.122], [1.579, 7.058, 24.122], [-0.694, 5.759, 24.122], [-2.967, 4.46, 24.122], [-5.241, 3.161, 24.122], [-1.019, 8.357, 24.122], [-3.292, 7.058, 24.122], [-5.566, 5.759, 24.122], [-3.617, 9.656, 24.122]]}, "structure_relaxed_by_DFT": {"cell_angstrom": [[3.897, 7.794, 0.0], [-7.794, 3.897, 0.0], [0.0, 0.0, 29.622]], "elements": ["Sr", "Sr", "Sr", "Sr", "Sr", "O", "O", "O", "O", "O", "Ti", "Ti", "Ti", "Ti", "Ti", "O", "O", "O", "O", "O", "O", "O", "O", "O", "O", "Sr", "Sr", "Sr", "Sr", "Sr", "O", "O", "O", "O", "O", "Ti", "Ti", "Ti", "Ti", "Ti", "O", "O", "O", "O", "O", "O", "O", "O", "O", "O", "Sr", "Sr", "Sr", "Sr", "Sr", "O", "O", "O", "O", "O", "Ti", "Ti", "Ti", "Ti", "Ti", "O", "O", "O", "O", "O", "O", "O", "O", "O", "O", "V", "V", "V", "V", "V", "V", "V", "V", "V", "V", "V", "V", "V", "V", "V", "V", "V", "V", "V", "V", "V", "V", "V", "V", "V", "V", "V", "V", "V", "V", "V", "V", "V", "V", "V", "V", "V", "V", "V", "V", "V", "V", "V", "V", "V", "V", "V", "V"], "positions_angstrom": [[-3.92, 3.903, 15.099], [-3.969, 7.789, 15.012], [-3.832, 11.679, 14.932], [-0.042, 3.938, 15.007], [0.046, 7.782, 15.031], [-1.763, 1.759, 15.472], [-1.965, 6.007, 15.448], [-2.049, 9.541, 15.44], [-6.084, 5.952, 15.485], [2.137, 5.976, 15.44], [-1.943, 1.945, 13.27], [-1.964, 5.862, 13.288], [-1.94, 9.711, 13.274], [-5.864, 5.858, 13.254], [1.961, 5.861, 13.248], [0.009, 9.74, 13.44], [-3.919, 5.847, 13.408], [-3.886, 9.736, 13.262], [-0.005, 1.96, 13.262], [0.003, 5.851, 13.372], [-1.974, 3.897, 13.446], [-1.949, 7.787, 13.264], [-5.816, 3.898, 13.394], [-5.864, 7.806, 13.347], [1.959, 7.797, 13.269], [-3.899, 3.895, 11.269], [-3.892, 7.798, 11.257], [0.001, -0.006, 11.249], [-0.006, 3.905, 11.258], [-0.001, 7.792, 11.26], [-1.99, 1.989, 11.387], [-1.962, 5.803, 11.395], [-1.901, 9.766, 11.381], [-5.82, 5.841, 11.383], [1.929, 5.833, 11.366], [-1.949, 1.949, 9.406], [-1.949, 5.846, 9.406], [-1.949, 9.743, 9.406], [-5.846, 5.846, 9.406], [1.948, 5.846, 9.406], [-3.897, 1.949, 9.406], [-3.897, 5.846, 9.406], [-3.897, 9.743, 9.406], [0.0, 1.949, 9.406], [0.0, 5.846, 9.406], [-1.949, 3.897, 9.406], [-1.949, 7.794, 9.406], [-5.846, 3.897, 9.406], [1.948, 3.897, 9.406], [1.948, 7.794, 9.406], [-3.884, 3.912, 7.338], [-3.884, 7.809, 7.338], [-7.781, 3.912, 7.338], [0.014, 3.912, 7.338], [0.014, 7.809, 7.338], [-1.96, 1.939, 7.431], [-1.96, 5.836, 7.431], [-1.96, 9.734, 7.431], [-5.857, 5.836, 7.431], [1.937, 5.836, 7.431], [-1.901, 1.997, 5.595], [-1.901, 5.894, 5.595], [-1.901, 9.791, 5.595], [-5.798, 5.894, 5.595], [1.996, 5.894, 5.595], [-0.046, 9.705, 5.501], [-3.943, 5.808, 5.501], [-3.943, 9.705, 5.501], [-0.046, 1.911, 5.501], [-0.046, 5.808, 5.501], [-1.991, 3.857, 5.5], [-1.991, 7.754, 5.5], [-5.888, 3.857, 5.5], [1.906, 3.857, 5.5], [1.906, 7.754, 5.5], [-1.58, 1.379, 17.29], [0.629, 4.853, 18.005], [-1.663, 3.727, 17.973], [-3.931, 2.426, 18.034], [0.218, 7.576, 18.022], [-1.953, 6.226, 17.288], [-4.195, 5.164, 18.069], [-6.666, 3.728, 17.999], [-2.132, 9.174, 17.27], [-4.36, 7.869, 18.039], [1.363, 2.247, 17.301], [2.433, 6.279, 17.256], [-0.091, 0.611, 19.727], [1.963, 4.489, 19.869], [-0.318, 3.132, 19.777], [-2.65, 1.803, 19.846], [1.577, 7.036, 19.817], [-0.682, 5.747, 19.834], [-2.934, 4.427, 19.886], [-5.264, 3.178, 19.879], [-1.045, 8.363, 19.845], [-3.235, 7.053, 19.812], [-5.582, 5.775, 19.818], [-3.62, 9.715, 19.719], [-1.349, 1.222, 21.888], [0.6, 5.12, 21.888], [-1.674, 3.82, 21.888], [-3.947, 2.521, 21.888], [0.275, 7.718, 21.888], [-1.998, 6.418, 21.888], [-4.272, 5.12, 21.888], [-6.545, 3.82, 21.888], [-2.323, 9.016, 21.888], [-4.596, 7.718, 21.888], [0.924, 2.521, 21.888], [2.873, 6.418, 21.888], [-0.05, 0.573, 23.992], [1.899, 4.47, 23.992], [-0.375, 3.171, 23.992], [-2.648, 1.872, 23.992], [1.574, 7.068, 23.992], [-0.699, 5.769, 23.992], [-2.973, 4.47, 23.992], [-5.246, 3.171, 23.992], [-1.024, 8.367, 23.992], [-3.297, 7.068, 23.992], [-5.571, 5.769, 23.992], [-3.622, 9.666, 23.992]]}, "notes_on_the_results": {"warnings": ["The ceramic's top, from which the height is taken, is at its highest O, and 0.25 Å above the bare face's. Of the atoms in its outer 1 Å, 5 of 5 O have risen by 0.21 to 0.25 Å. The rest have kept their heights within 0.1 Å."]}, "run_times": ["search of a film's placings with PET-MAD (123 atoms): 188 s on 16 vCPUs (AMD EPYC).", "r²SCAN+rVV10 relaxation of a slab, 5 runs (48 to 123 atoms): 64 to 717 s each on 16 vCPUs (AMD EPYC).", "r²SCAN+rVV10 levels of a slab (123 atoms): 88 s on 16 vCPUs (Intel Xeon)."]}